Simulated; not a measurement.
{"material": "amorphous Ge₀.₈Ba₀.₂O₁.₈ on GaN", "family": "amorphous insulators on GaN and silicon carbide", "design": {"channel": "GaN", "host": "Ge", "guest": "Ba", "share": 0.2, "nitrogen": 0}, "what": "one periodic stack of amorphous Ge₀.₈Ba₀.₂O₁.₈ and GaN(0001), with two interfaces", "formula": "Ba8Ga120Ge32H18N120O81", "method": "Quenched from the melt with the learned potential PET-MAD, and partly relaxed in r²SCAN with the channel's inner planes held. The barriers use this stack's line-up, HSE06 edges for the channel, and dielectric-dependent PBE0 edges for the vibrating glass. The channel is two mirrored halves, whose backs are capped with hydrogen and face each other across a gap.", "check_against_measurements": {"summary": "Barriers for holes were compared with 18 photoemission values from three groups, mostly of simple oxides on GaN. A change of insulator within one group's values was 0.63 eV off, against 1.03 eV for predicting no change, but among the metal oxides alone it was hardly better than predicting no change. Barriers for electrons failed the same check (1.6 eV off, no better than no change), and oxynitrides, the interface's own dipole and the other properties are unchecked.", "properties": {"barrier for holes": {"bar": "missed, with an error in a change of 0.63 eV, where 0.5 was allowed and predicting no change gives 1.03", "least_change_taken_as_resolved": "0.65 eV"}}, "failed": {"barrier for electrons": "an error in a change of 1.63 eV, against a bar of 0.50 and 1.60 for predicting no change"}}, "known_limit": "Against 12 measured cases on GaN and SiC, ten of this method's conduction edges were within about 0.8 eV, as often high as low. MgO's was about 3 eV too low, and that of an oxide of Al and Ti 1.5 eV too high. So a change in the barrier for electrons between insulators was no better than predicting none.", "caveats": ["By our own rule, a cell is partly crystallised if its cations' strongest Bragg peak is over half a perfect crystal's. Glassy ones have 0.15 to 0.4 of it, and some lie between.", "The hybrid's gaps of these glasses can miss those of real films by about 2 eV either way. Silica's is 9.9 eV against a measured 8.9 (Afanas'ev and Stesmans, 2000), and MgO's barriers on GaN are 2.3 eV for holes and 0.1 for electrons, against a measured 1.2 and 2.8 (Supardan and colleagues, 2019)."], "quench_ps": 13.8, "partly_crystallised": false, "strongest_bragg_peak_of_the_cations": 0.222, "barriers_ev": {"electrons": 1.176, "holes": 1.682}, "r2scan_gap_at_one_k_point_ev": 2.267, "largest_force_left_ev_angstrom": 0.098, "structure_from_learned_potential": {"lattice_angstrom": [[9.567, 5.524, 0.0], [-9.567, 5.524, 0.0], [0.0, 0.0, 49.316]], "sites_fractional": [["Ga", 0.0025, 0.5012, 0.5706], ["Ga", 0.1689, 0.8396, 0.5701], ["Ga", 0.0073, 0.0062, 0.5675], ["Ga", 0.18, 0.3382, 0.5656], ["Ga", 0.334, 0.6701, 0.5691], ["Ga", 0.359, 0.1787, 0.5699], ["Ga", 0.5059, 0.5117, 0.5687], ["Ga", 0.6763, 0.8425, 0.5672], ["Ga", 0.5047, 0.0043, 0.5633], ["Ga", 0.6475, 0.3243, 0.5705], ["Ga", 0.8396, 0.6719, 0.5714], ["Ga", 0.8463, 0.1757, 0.568], ["N", 0.1671, 0.6714, 0.5572], ["N", 0.3376, 0.0029, 0.5558], ["N", 0.1817, 0.1684, 0.5562], ["N", 0.3415, 0.5107, 0.5546], ["N", 0.5037, 0.8372, 0.5551], ["N", 0.504, 0.3502, 0.5535], ["N", 0.6764, 0.6746, 0.5561], ["N", 0.8406, 0.0081, 0.5549], ["N", 0.6738, 0.1713, 0.5565], ["N", 0.8282, 0.4949, 0.5595], ["N", 0.0027, 0.8351, 0.5554], ["N", 0.0098, 0.341, 0.5546], ["Ga", 0.1664, 0.6671, 0.5171], ["Ga", 0.3318, 0.0001, 0.5159], ["Ga", 0.169, 0.1664, 0.5164], ["Ga", 0.3353, 0.5018, 0.5158], ["Ga", 0.5, 0.8324, 0.5155], ["Ga", 0.5002, 0.3355, 0.5154], ["Ga", 0.6683, 0.6667, 0.5166], ["Ga", 0.8343, 0.001, 0.5158], ["Ga", 0.6691, 0.169, 0.516], ["Ga", 0.8324, 0.4994, 0.518], ["Ga", 0.9996, 0.8327, 0.5165], ["Ga", 0.0013, 0.335, 0.5159], ["N", 0.0, 0.5, 0.5033], ["N", 0.1667, 0.8333, 0.5033], ["N", 0.0, 0.0, 0.5033], ["N", 0.1667, 0.3333, 0.5033], ["N", 0.3333, 0.6667, 0.5033], ["N", 0.3333, 0.1667, 0.5033], ["N", 0.5, 0.5, 0.5033], ["N", 0.6667, 0.8333, 0.5033], ["N", 0.5, 0.0, 0.5033], ["N", 0.6667, 0.3333, 0.5033], ["N", 0.8333, 0.6667, 0.5033], ["N", 0.8333, 0.1667, 0.5033], ["Ga", 0.0, 0.5, 0.4636], ["Ga", 0.1667, 0.8333, 0.4636], ["Ga", 0.0, 0.0, 0.4636], ["Ga", 0.1667, 0.3333, 0.4636], ["Ga", 0.3333, 0.6667, 0.4636], ["Ga", 0.3333, 0.1667, 0.4636], ["Ga", 0.5, 0.5, 0.4636], ["Ga", 0.6667, 0.8333, 0.4636], ["Ga", 0.5, 0.0, 0.4636], ["Ga", 0.6667, 0.3333, 0.4636], ["Ga", 0.8333, 0.6667, 0.4636], ["Ga", 0.8333, 0.1667, 0.4636], ["N", 0.1667, 0.6667, 0.4506], ["N", 0.3333, 1.0, 0.4506], ["N", 0.1667, 0.1667, 0.4506], ["N", 0.3333, 0.5, 0.4506], ["N", 0.5, 0.8333, 0.4506], ["N", 0.5, 0.3333, 0.4506], ["N", 0.6667, 0.6667, 0.4506], ["N", 0.8333, 1.0, 0.4506], ["N", 0.6667, 0.1667, 0.4506], ["N", 0.8333, 0.5, 0.4506], ["N", 0.0, 0.8333, 0.4506], ["N", 1.0, 0.3333, 0.4506], ["Ga", 0.1667, 0.6667, 0.4109], ["Ga", 0.3333, 1.0, 0.4109], ["Ga", 0.1667, 0.1667, 0.4109], ["Ga", 0.3333, 0.5, 0.4109], ["Ga", 0.5, 0.8333, 0.4109], ["Ga", 0.5, 0.3333, 0.4109], ["Ga", 0.6667, 0.6667, 0.4109], ["Ga", 0.8333, 1.0, 0.4109], ["Ga", 0.6667, 0.1667, 0.4109], ["Ga", 0.8333, 0.5, 0.4109], ["Ga", 0.0, 0.8333, 0.4109], ["Ga", 1.0, 0.3333, 0.4109], ["N", 0.0, 0.5, 0.398], ["N", 0.1667, 0.8333, 0.398], ["N", 0.0, 0.0, 0.398], ["N", 0.1667, 0.3333, 0.398], ["N", 0.3333, 0.6667, 0.398], ["N", 0.3333, 0.1667, 0.398], ["N", 0.5, 0.5, 0.398], ["N", 0.6667, 0.8333, 0.398], ["N", 0.5, 0.0, 0.398], ["N", 0.6667, 0.3333, 0.398], ["N", 0.8333, 0.6667, 0.398], ["N", 0.8333, 0.1667, 0.398], ["Ga", 0.0, 0.5, 0.3583], ["Ga", 0.1667, 0.8333, 0.3583], ["Ga", 0.0, 0.0, 0.3583], ["Ga", 0.1667, 0.3333, 0.3583], ["Ga", 0.3333, 0.6667, 0.3583], ["Ga", 0.3333, 0.1667, 0.3583], ["Ga", 0.5, 0.5, 0.3583], ["Ga", 0.6667, 0.8333, 0.3583], ["Ga", 0.5, 0.0, 0.3583], ["Ga", 0.6667, 0.3333, 0.3583], ["Ga", 0.8333, 0.6667, 0.3583], ["Ga", 0.8333, 0.1667, 0.3583], ["N", 0.1667, 0.6667, 0.3453], ["N", 0.3333, 1.0, 0.3453], ["N", 0.1667, 0.1667, 0.3453], ["N", 0.3333, 0.5, 0.3453], ["N", 0.5, 0.8333, 0.3453], ["N", 0.5, 0.3333, 0.3453], ["N", 0.6667, 0.6667, 0.3453], ["N", 0.8333, 1.0, 0.3453], ["N", 0.6667, 0.1667, 0.3453], ["N", 0.8333, 0.5, 0.3453], ["N", 0.0, 0.8333, 0.3453], ["N", 1.0, 0.3333, 0.3453], ["H", 0.3333, 1.0, 0.3246], ["H", 0.1667, 0.1667, 0.3246], ["H", 0.3333, 0.5, 0.3246], ["H", 0.5, 0.8333, 0.3246], ["H", 0.6667, 0.6667, 0.3246], ["H", 0.6667, 0.1667, 0.3246], ["H", 0.8333, 0.5, 0.3246], ["H", 0.0, 0.8333, 0.3246], ["H", 1.0, 0.3333, 0.3246], ["Ga", 0.9996, 0.4998, 0.9997], ["Ga", 0.1685, 0.8279, 0.9992], ["Ga", 0.9807, 0.9821, 0.001], ["Ga", 0.164, 0.331, 0.9992], ["Ga", 0.3355, 0.6661, 0.9986], ["Ga", 0.3296, 0.1593, 0.9998], ["Ga", 0.4947, 0.493, 0.0006], ["Ga", 0.6833, 0.8323, 0.0005], ["Ga", 0.5062, 0.0006, 0.0011], ["Ga", 0.6682, 0.3361, 0.0003], ["Ga", 0.8333, 0.6825, 0.0004], ["Ga", 0.8338, 0.1701, 0.0003], ["N", 0.1695, 0.6647, 0.0126], ["N", 0.3339, 0.995, 0.0124], ["N", 0.158, 0.1571, 0.0107], ["N", 0.3308, 0.498, 0.0123], ["N", 0.5076, 0.83, 0.0116], ["N", 0.4947, 0.327, 0.0135], ["N", 0.6577, 0.6567, 0.0141], ["N", 0.8313, 0.006, 0.0147], ["N", 0.6693, 0.1713, 0.0136], ["N", 0.8349, 0.5093, 0.0115], ["N", 0.0093, 0.8331, 0.014], ["N", 0.0008, 0.3349, 0.0138], ["Ga", 0.167, 0.6663, 0.0522], ["Ga", 0.3331, 0.9992, 0.0523], ["Ga", 0.1654, 0.1656, 0.0517], ["Ga", 0.3329, 0.5, 0.0521], ["Ga", 0.5011, 0.8322, 0.0519], ["Ga", 0.4996, 0.3326, 0.0527], ["Ga", 0.6653, 0.6651, 0.0532], ["Ga", 0.8329, 0.0013, 0.0535], ["Ga", 0.6677, 0.1677, 0.0528], ["Ga", 0.834, 0.5016, 0.0519], ["Ga", 0.0018, 0.8331, 0.0531], ["Ga", 0.0002, 0.3335, 0.0526], ["N", 0.0, 0.5, 0.0656], ["N", 0.1667, 0.8333, 0.0656], ["N", 0.0, 0.0, 0.0656], ["N", 0.1667, 0.3333, 0.0656], ["N", 0.3333, 0.6667, 0.0656], ["N", 0.3333, 0.1667, 0.0656], ["N", 0.5, 0.5, 0.0656], ["N", 0.6667, 0.8333, 0.0656], ["N", 0.5, 0.0, 0.0656], ["N", 0.6667, 0.3333, 0.0656], ["N", 0.8333, 0.6667, 0.0656], ["N", 0.8333, 0.1667, 0.0656], ["Ga", 0.0, 0.5, 0.1053], ["Ga", 0.1667, 0.8333, 0.1053], ["Ga", 0.0, 0.0, 0.1053], ["Ga", 0.1667, 0.3333, 0.1053], ["Ga", 0.3333, 0.6667, 0.1053], ["Ga", 0.3333, 0.1667, 0.1053], ["Ga", 0.5, 0.5, 0.1053], ["Ga", 0.6667, 0.8333, 0.1053], ["Ga", 0.5, 0.0, 0.1053], ["Ga", 0.6667, 0.3333, 0.1053], ["Ga", 0.8333, 0.6667, 0.1053], ["Ga", 0.8333, 0.1667, 0.1053], ["N", 0.1667, 0.6667, 0.1183], ["N", 0.3333, 1.0, 0.1183], ["N", 0.1667, 0.1667, 0.1183], ["N", 0.3333, 0.5, 0.1183], ["N", 0.5, 0.8333, 0.1183], ["N", 0.5, 0.3333, 0.1183], ["N", 0.6667, 0.6667, 0.1183], ["N", 0.8333, 1.0, 0.1183], ["N", 0.6667, 0.1667, 0.1183], ["N", 0.8333, 0.5, 0.1183], ["N", 0.0, 0.8333, 0.1183], ["N", 1.0, 0.3333, 0.1183], ["Ga", 0.1667, 0.6667, 0.158], ["Ga", 0.3333, 1.0, 0.158], ["Ga", 0.1667, 0.1667, 0.158], ["Ga", 0.3333, 0.5, 0.158], ["Ga", 0.5, 0.8333, 0.158], ["Ga", 0.5, 0.3333, 0.158], ["Ga", 0.6667, 0.6667, 0.158], ["Ga", 0.8333, 1.0, 0.158], ["Ga", 0.6667, 0.1667, 0.158], ["Ga", 0.8333, 0.5, 0.158], ["Ga", 0.0, 0.8333, 0.158], ["Ga", 1.0, 0.3333, 0.158], ["N", 0.0, 0.5, 0.171], ["N", 0.1667, 0.8333, 0.171], ["N", 0.0, 0.0, 0.171], ["N", 0.1667, 0.3333, 0.171], ["N", 0.3333, 0.6667, 0.171], ["N", 0.3333, 0.1667, 0.171], ["N", 0.5, 0.5, 0.171], ["N", 0.6667, 0.8333, 0.171], ["N", 0.5, 0.0, 0.171], ["N", 0.6667, 0.3333, 0.171], ["N", 0.8333, 0.6667, 0.171], ["N", 0.8333, 0.1667, 0.171], ["Ga", 0.0, 0.5, 0.2107], ["Ga", 0.1667, 0.8333, 0.2107], ["Ga", 0.0, 0.0, 0.2107], ["Ga", 0.1667, 0.3333, 0.2107], ["Ga", 0.3333, 0.6667, 0.2107], ["Ga", 0.3333, 0.1667, 0.2107], ["Ga", 0.5, 0.5, 0.2107], ["Ga", 0.6667, 0.8333, 0.2107], ["Ga", 0.5, 0.0, 0.2107], ["Ga", 0.6667, 0.3333, 0.2107], ["Ga", 0.8333, 0.6667, 0.2107], ["Ga", 0.8333, 0.1667, 0.2107], ["N", 0.1667, 0.6667, 0.2236], ["N", 0.3333, 1.0, 0.2236], ["N", 0.1667, 0.1667, 0.2236], ["N", 0.3333, 0.5, 0.2236], ["N", 0.5, 0.8333, 0.2236], ["N", 0.5, 0.3333, 0.2236], ["N", 0.6667, 0.6667, 0.2236], ["N", 0.8333, 1.0, 0.2236], ["N", 0.6667, 0.1667, 0.2236], ["N", 0.8333, 0.5, 0.2236], ["N", 0.0, 0.8333, 0.2236], ["N", 1.0, 0.3333, 0.2236], ["H", 0.3333, 1.0, 0.2443], ["H", 0.1667, 0.1667, 0.2443], ["H", 0.3333, 0.5, 0.2443], ["H", 0.5, 0.8333, 0.2443], ["H", 0.6667, 0.6667, 0.2443], ["H", 0.6667, 0.1667, 0.2443], ["H", 0.8333, 0.5, 0.2443], ["H", 0.0, 0.8333, 0.2443], ["H", 1.0, 0.3333, 0.2443], ["O", 0.9536, 0.4155, 0.8661], ["Ge", 0.2354, 0.7351, 0.9416], ["O", 0.0059, 0.1174, 0.686], ["O", 0.3614, 0.6854, 0.6058], ["O", 0.6593, 0.8419, 0.604], ["O", 0.2452, 0.0061, 0.7824], ["O", 0.2113, 0.2348, 0.9062], ["O", 0.8956, 0.7909, 0.8579], ["O", 0.0592, 0.8113, 0.7513], ["O", 0.8797, 0.4501, 0.7219], ["O", 0.8768, 0.6953, 0.6086], ["O", 0.6084, 0.1627, 0.9162], ["Ge", 0.7511, 0.9679, 0.8949], ["Ge", 0.0491, 0.2061, 0.8979], ["Ge", 0.9995, 0.331, 0.9511], ["O", 0.6932, 0.4047, 0.8788], ["O", 0.3075, 0.1069, 0.7308], ["O", 0.4388, 0.1343, 0.8726], ["Ba", 0.9157, 0.4823, 0.6622], ["Ge", 0.1101, 0.5524, 0.8811], ["O", 0.4887, 0.3323, 0.9166], ["Ge", 0.6611, 0.4725, 0.7181], ["O", 0.8104, 0.6303, 0.7304], ["Ge", 0.1541, 0.2731, 0.7567], ["O", 0.6307, 0.9236, 0.9213], ["O", 0.1511, 0.8063, 0.9609], ["Ge", 0.8457, 0.0051, 0.8074], ["Ge", 0.4895, 0.7779, 0.6792], ["Ba", 0.769, 0.2414, 0.7816], ["O", 0.3212, 0.5765, 0.7446], ["Ge", 0.3796, 0.5091, 0.7167], ["O", 0.7572, 0.0987, 0.8738], ["Ge", 0.1453, 0.2991, 0.68], ["O", 0.2367, 0.3289, 0.7866], ["O", 0.5466, 0.3202, 0.8275], ["O", 0.6772, 0.7978, 0.8825], ["O", 0.2334, 0.1989, 0.6661], ["O", 0.2372, 0.3262, 0.7249], ["O", 0.7908, 0.1692, 0.72], ["Ge", 0.2682, 0.6981, 0.7488], ["O", 0.0634, 0.0841, 0.7532], ["O", 0.0395, 0.2287, 0.8632], ["O", 0.0549, 0.322, 0.65], ["O", 0.9977, 0.4799, 0.9626], ["Ba", 0.4767, 0.3432, 0.6467], ["O", 0.0086, 0.3218, 0.9153], ["O", 0.6139, 0.3223, 0.7401], ["O", 0.8848, 0.1983, 0.6045], ["O", 0.0055, 0.302, 0.7542], ["O", 0.3336, 0.7733, 0.6709], ["Ge", 0.2416, 0.8287, 0.6923], ["Ba", 0.7936, 0.9066, 0.7309], ["O", 0.0647, 0.3929, 0.697], ["Ge", 0.7186, 0.7486, 0.8513], ["O", 0.9894, 0.9931, 0.6042], ["O", 0.9956, 0.8967, 0.6531], ["Ge", 0.9797, 0.7043, 0.8459], ["Ge", 0.0145, 0.8617, 0.6187], ["O", 0.3526, 0.8886, 0.9216], ["O", 0.3486, 0.1693, 0.9619], ["O", 0.1082, 0.8151, 0.8225], ["Ge", 0.048, 0.3424, 0.6156], ["Ge", 0.4804, 0.1521, 0.7335], ["O", 0.0208, 0.4833, 0.6078], ["Ge", 0.5125, 0.6905, 0.6169], ["O", 0.3321, 0.679, 0.9606], ["Ge", 0.1388, 0.9788, 0.8117], ["O", 0.986, 0.9726, 0.8046], ["Ge", 0.7172, 0.4016, 0.8438], ["Ba", 0.827, 0.0211, 0.6431], ["O", 0.0435, 0.9328, 0.7088], ["Ge", 0.3783, 0.9608, 0.7855], ["Ge", 0.5316, 0.9974, 0.9314], ["O", 0.3207, 0.4582, 0.6816], ["O", 0.5218, 0.4944, 0.7285], ["Ge", 0.5629, 0.2588, 0.8955], ["O", 0.8607, 0.1757, 0.9635], ["O", 0.5053, 0.6975, 0.7075], ["O", 0.152, 0.6061, 0.9165], ["O", 0.5496, 0.7217, 0.6515], ["O", 0.8339, 0.8326, 0.9775], ["O", 0.487, 0.473, 0.9629], ["O", 0.5337, 0.0104, 0.9654], ["Ge", 0.4999, 0.3271, 0.9524], ["O", 0.7262, 0.8779, 0.8293], ["O", 0.3374, 0.7897, 0.7799], ["Ge", 0.43, 0.1461, 0.8373], ["O", 0.4523, 0.0244, 0.8178], ["O", 0.3191, 0.8365, 0.7246], ["O", 0.7714, 0.0009, 0.7766], ["O", 0.2491, 0.9706, 0.676], ["O", 0.5024, 0.2227, 0.5971], ["O", 0.1709, 0.8784, 0.6065], ["Ge", 0.6762, 0.1247, 0.6914], ["Ge", 0.9824, 0.6475, 0.7308], ["O", 0.9251, 0.0282, 0.9065], ["O", 0.0867, 0.5962, 0.7508], ["O", 0.7496, 0.2662, 0.8352], ["O", 0.159, 0.3442, 0.962], ["O", 0.2536, 0.5419, 0.8714], ["O", 0.0665, 0.6918, 0.6974], ["O", 0.7475, 0.2158, 0.6626], ["O", 0.6681, 0.4445, 0.6839], ["O", 0.6383, 0.9484, 0.6852], ["O", 0.5075, 0.0702, 0.7621], ["Ba", 0.3314, 0.4305, 0.8314], ["O", 0.2582, 0.1166, 0.833], ["Ge", 0.8848, 0.2376, 0.8529], ["Ge", 0.1134, 0.0244, 0.6778], ["Ge", 0.1347, 0.9848, 0.7403], ["O", 0.5163, 0.1049, 0.702], ["O", 0.0794, 0.6919, 0.8719], ["O", 0.5173, 0.539, 0.6066], ["Ge", 0.9494, 0.3381, 0.7235], ["Ba", 0.1758, 0.0027, 0.9205], ["O", 0.5995, 0.582, 0.8431], ["Ba", 0.3541, 0.508, 0.9202], ["O", 0.8522, 0.5525, 0.8288], ["O", 0.6559, 0.3457, 0.9634], ["O", 0.1934, 0.3447, 0.6023], ["O", 0.9023, 0.1768, 0.8192]]}, "structure_after_r2scan": {"lattice_angstrom": [[9.567, 5.524, 0.0], [-9.567, 5.524, 0.0], [0.0, 0.0, 49.316]], "sites_fractional": [["Ga", 0.9977, 0.4967, 0.5715], ["Ga", 0.1639, 0.8361, 0.5704], ["Ga", 0.0026, 0.0024, 0.5683], ["Ga", 0.1756, 0.3353, 0.5667], ["Ga", 0.3289, 0.6667, 0.5688], ["Ga", 0.355, 0.1755, 0.57], ["Ga", 0.5015, 0.5067, 0.5682], ["Ga", 0.6701, 0.8367, 0.5685], ["Ga", 0.5007, 0.0015, 0.5639], ["Ga", 0.644, 0.3216, 0.5707], ["Ga", 0.8347, 0.6673, 0.5706], ["Ga", 0.8399, 0.1706, 0.5682], ["N", 0.1617, 0.6674, 0.5574], ["N", 0.3332, 0.9994, 0.5561], ["N", 0.1772, 0.1658, 0.5569], ["N", 0.3362, 0.5062, 0.5548], ["N", 0.4999, 0.8343, 0.5556], ["N", 0.5004, 0.3457, 0.5533], ["N", 0.6714, 0.671, 0.5561], ["N", 0.8348, 0.0026, 0.5555], ["N", 0.6693, 0.1685, 0.5565], ["N", 0.8253, 0.4916, 0.5593], ["N", 0.999, 0.8328, 0.5554], ["N", 0.0054, 0.3367, 0.5552], ["Ga", 0.1653, 0.6665, 0.5172], ["Ga", 0.3314, 0.9996, 0.516], ["Ga", 0.1686, 0.1662, 0.5168], ["Ga", 0.3343, 0.5008, 0.5159], ["Ga", 0.4999, 0.8323, 0.5158], ["Ga", 0.5, 0.3352, 0.5152], ["Ga", 0.6678, 0.6667, 0.5166], ["Ga", 0.8336, 0.0001, 0.5162], ["Ga", 0.6685, 0.1685, 0.516], ["Ga", 0.832, 0.4988, 0.518], ["Ga", 0.9994, 0.8328, 0.5165], ["Ga", 0.0011, 0.3347, 0.5162], ["N", 0.0, 0.5, 0.5033], ["N", 0.1667, 0.8333, 0.5033], ["N", 0.0, 0.0, 0.5033], ["N", 0.1667, 0.3333, 0.5033], ["N", 0.3333, 0.6667, 0.5033], ["N", 0.3333, 0.1667, 0.5033], ["N", 0.5, 0.5, 0.5033], ["N", 0.6667, 0.8333, 0.5033], ["N", 0.5, 0.0, 0.5033], ["N", 0.6667, 0.3333, 0.5033], ["N", 0.8333, 0.6667, 0.5033], ["N", 0.8333, 0.1667, 0.5033], ["Ga", 0.0, 0.5, 0.4636], ["Ga", 0.1667, 0.8333, 0.4636], ["Ga", 0.0, 0.0, 0.4636], ["Ga", 0.1667, 0.3333, 0.4636], ["Ga", 0.3333, 0.6667, 0.4636], ["Ga", 0.3333, 0.1667, 0.4636], ["Ga", 0.5, 0.5, 0.4636], ["Ga", 0.6667, 0.8333, 0.4636], ["Ga", 0.5, 0.0, 0.4636], ["Ga", 0.6667, 0.3333, 0.4636], ["Ga", 0.8333, 0.6667, 0.4636], ["Ga", 0.8333, 0.1667, 0.4636], ["N", 0.1667, 0.6667, 0.4506], ["N", 0.3333, 1.0, 0.4506], ["N", 0.1667, 0.1667, 0.4506], ["N", 0.3333, 0.5, 0.4506], ["N", 0.5, 0.8333, 0.4506], ["N", 0.5, 0.3333, 0.4506], ["N", 0.6667, 0.6667, 0.4506], ["N", 0.8333, 1.0, 0.4506], ["N", 0.6667, 0.1667, 0.4506], ["N", 0.8333, 0.5, 0.4506], ["N", 0.0, 0.8333, 0.4506], ["N", 1.0, 0.3333, 0.4506], ["Ga", 0.1667, 0.6667, 0.4109], ["Ga", 0.3333, 1.0, 0.4109], ["Ga", 0.1667, 0.1667, 0.4109], ["Ga", 0.3333, 0.5, 0.4109], ["Ga", 0.5, 0.8333, 0.4109], ["Ga", 0.5, 0.3333, 0.4109], ["Ga", 0.6667, 0.6667, 0.4109], ["Ga", 0.8333, 1.0, 0.4109], ["Ga", 0.6667, 0.1667, 0.4109], ["Ga", 0.8333, 0.5, 0.4109], ["Ga", 0.0, 0.8333, 0.4109], ["Ga", 1.0, 0.3333, 0.4109], ["N", 0.0, 0.5, 0.398], ["N", 0.1667, 0.8333, 0.398], ["N", 0.0, 0.0, 0.398], ["N", 0.1667, 0.3333, 0.398], ["N", 0.3333, 0.6667, 0.398], ["N", 0.3333, 0.1667, 0.398], ["N", 0.5, 0.5, 0.398], ["N", 0.6667, 0.8333, 0.398], ["N", 0.5, 0.0, 0.398], ["N", 0.6667, 0.3333, 0.398], ["N", 0.8333, 0.6667, 0.398], ["N", 0.8333, 0.1667, 0.398], ["Ga", 0.0, 0.5, 0.3583], ["Ga", 0.1667, 0.8333, 0.3583], ["Ga", 0.0, 0.0, 0.3583], ["Ga", 0.1667, 0.3333, 0.3583], ["Ga", 0.3333, 0.6667, 0.3583], ["Ga", 0.3333, 0.1667, 0.3583], ["Ga", 0.5, 0.5, 0.3583], ["Ga", 0.6667, 0.8333, 0.3583], ["Ga", 0.5, 0.0, 0.3583], ["Ga", 0.6667, 0.3333, 0.3583], ["Ga", 0.8333, 0.6667, 0.3583], ["Ga", 0.8333, 0.1667, 0.3583], ["N", 0.1667, 0.6667, 0.3453], ["N", 0.3333, 1.0, 0.3453], ["N", 0.1667, 0.1667, 0.3453], ["N", 0.3333, 0.5, 0.3453], ["N", 0.5, 0.8333, 0.3453], ["N", 0.5, 0.3333, 0.3453], ["N", 0.6667, 0.6667, 0.3453], ["N", 0.8333, 1.0, 0.3453], ["N", 0.6667, 0.1667, 0.3453], ["N", 0.8333, 0.5, 0.3453], ["N", 0.0, 0.8333, 0.3453], ["N", 1.0, 0.3333, 0.3453], ["H", 0.3333, 1.0, 0.3246], ["H", 0.1667, 0.1667, 0.3246], ["H", 0.3333, 0.5, 0.3246], ["H", 0.5, 0.8333, 0.3246], ["H", 0.6667, 0.6667, 0.3246], ["H", 0.6667, 0.1667, 0.3246], ["H", 0.8333, 0.5, 0.3246], ["H", 0.0, 0.8333, 0.3246], ["H", 1.0, 0.3333, 0.3246], ["Ga", 0.9993, 0.5001, 1.0], ["Ga", 0.1685, 0.8269, 0.9994], ["Ga", 0.9813, 0.9819, 0.0009], ["Ga", 0.1627, 0.3298, 0.9988], ["Ga", 0.3351, 0.6651, 0.9987], ["Ga", 0.3276, 0.1581, 0.001], ["Ga", 0.4942, 0.4936, 0.0004], ["Ga", 0.6839, 0.8326, 0.0], ["Ga", 0.5035, 0.9998, 0.0015], ["Ga", 0.6661, 0.3348, 0.0001], ["Ga", 0.8337, 0.6824, 0.0001], ["Ga", 0.8338, 0.1704, 0.0005], ["N", 0.1694, 0.6639, 0.0129], ["N", 0.3314, 0.994, 0.0133], ["N", 0.1567, 0.1573, 0.0112], ["N", 0.3297, 0.4966, 0.0123], ["N", 0.5082, 0.8306, 0.0112], ["N", 0.4945, 0.3277, 0.0136], ["N", 0.6584, 0.6574, 0.0139], ["N", 0.8314, 0.0058, 0.0146], ["N", 0.6678, 0.17, 0.0134], ["N", 0.8335, 0.5079, 0.0113], ["N", 0.0087, 0.8321, 0.0142], ["N", 0.0004, 0.3351, 0.0138], ["Ga", 0.1671, 0.6664, 0.0523], ["Ga", 0.3323, 0.9989, 0.0526], ["Ga", 0.1648, 0.1656, 0.0518], ["Ga", 0.3326, 0.4997, 0.052], ["Ga", 0.5014, 0.8323, 0.0518], ["Ga", 0.4996, 0.3329, 0.0527], ["Ga", 0.6653, 0.6651, 0.053], ["Ga", 0.8329, 0.0012, 0.0534], ["Ga", 0.6673, 0.1675, 0.0527], ["Ga", 0.8336, 0.5016, 0.0518], ["Ga", 0.0018, 0.8332, 0.0532], ["Ga", 0.0004, 0.3336, 0.0526], ["N", 0.0, 0.5, 0.0656], ["N", 0.1667, 0.8333, 0.0656], ["N", 0.0, 0.0, 0.0656], ["N", 0.1667, 0.3333, 0.0656], ["N", 0.3333, 0.6667, 0.0656], ["N", 0.3333, 0.1667, 0.0656], ["N", 0.5, 0.5, 0.0656], ["N", 0.6667, 0.8333, 0.0656], ["N", 0.5, 0.0, 0.0656], ["N", 0.6667, 0.3333, 0.0656], ["N", 0.8333, 0.6667, 0.0656], ["N", 0.8333, 0.1667, 0.0656], ["Ga", 0.0, 0.5, 0.1053], ["Ga", 0.1667, 0.8333, 0.1053], ["Ga", 0.0, 0.0, 0.1053], ["Ga", 0.1667, 0.3333, 0.1053], ["Ga", 0.3333, 0.6667, 0.1053], ["Ga", 0.3333, 0.1667, 0.1053], ["Ga", 0.5, 0.5, 0.1053], ["Ga", 0.6667, 0.8333, 0.1053], ["Ga", 0.5, 0.0, 0.1053], ["Ga", 0.6667, 0.3333, 0.1053], ["Ga", 0.8333, 0.6667, 0.1053], ["Ga", 0.8333, 0.1667, 0.1053], ["N", 0.1667, 0.6667, 0.1183], ["N", 0.3333, 1.0, 0.1183], ["N", 0.1667, 0.1667, 0.1183], ["N", 0.3333, 0.5, 0.1183], ["N", 0.5, 0.8333, 0.1183], ["N", 0.5, 0.3333, 0.1183], ["N", 0.6667, 0.6667, 0.1183], ["N", 0.8333, 1.0, 0.1183], ["N", 0.6667, 0.1667, 0.1183], ["N", 0.8333, 0.5, 0.1183], ["N", 0.0, 0.8333, 0.1183], ["N", 1.0, 0.3333, 0.1183], ["Ga", 0.1667, 0.6667, 0.158], ["Ga", 0.3333, 1.0, 0.158], ["Ga", 0.1667, 0.1667, 0.158], ["Ga", 0.3333, 0.5, 0.158], ["Ga", 0.5, 0.8333, 0.158], ["Ga", 0.5, 0.3333, 0.158], ["Ga", 0.6667, 0.6667, 0.158], ["Ga", 0.8333, 1.0, 0.158], ["Ga", 0.6667, 0.1667, 0.158], ["Ga", 0.8333, 0.5, 0.158], ["Ga", 0.0, 0.8333, 0.158], ["Ga", 1.0, 0.3333, 0.158], ["N", 0.0, 0.5, 0.171], ["N", 0.1667, 0.8333, 0.171], ["N", 0.0, 0.0, 0.171], ["N", 0.1667, 0.3333, 0.171], ["N", 0.3333, 0.6667, 0.171], ["N", 0.3333, 0.1667, 0.171], ["N", 0.5, 0.5, 0.171], ["N", 0.6667, 0.8333, 0.171], ["N", 0.5, 0.0, 0.171], ["N", 0.6667, 0.3333, 0.171], ["N", 0.8333, 0.6667, 0.171], ["N", 0.8333, 0.1667, 0.171], ["Ga", 0.0, 0.5, 0.2107], ["Ga", 0.1667, 0.8333, 0.2107], ["Ga", 0.0, 0.0, 0.2107], ["Ga", 0.1667, 0.3333, 0.2107], ["Ga", 0.3333, 0.6667, 0.2107], ["Ga", 0.3333, 0.1667, 0.2107], ["Ga", 0.5, 0.5, 0.2107], ["Ga", 0.6667, 0.8333, 0.2107], ["Ga", 0.5, 0.0, 0.2107], ["Ga", 0.6667, 0.3333, 0.2107], ["Ga", 0.8333, 0.6667, 0.2107], ["Ga", 0.8333, 0.1667, 0.2107], ["N", 0.1667, 0.6667, 0.2236], ["N", 0.3333, 1.0, 0.2236], ["N", 0.1667, 0.1667, 0.2236], ["N", 0.3333, 0.5, 0.2236], ["N", 0.5, 0.8333, 0.2236], ["N", 0.5, 0.3333, 0.2236], ["N", 0.6667, 0.6667, 0.2236], ["N", 0.8333, 1.0, 0.2236], ["N", 0.6667, 0.1667, 0.2236], ["N", 0.8333, 0.5, 0.2236], ["N", 0.0, 0.8333, 0.2236], ["N", 1.0, 0.3333, 0.2236], ["H", 0.3333, 1.0, 0.2443], ["H", 0.1667, 0.1667, 0.2443], ["H", 0.3333, 0.5, 0.2443], ["H", 0.5, 0.8333, 0.2443], ["H", 0.6667, 0.6667, 0.2443], ["H", 0.6667, 0.1667, 0.2443], ["H", 0.8333, 0.5, 0.2443], ["H", 0.0, 0.8333, 0.2443], ["H", 1.0, 0.3333, 0.2443], ["O", 0.9146, 0.3629, 0.865], ["Ge", 0.2206, 0.7132, 0.9423], ["O", 0.9729, 0.0815, 0.6865], ["O", 0.3457, 0.6731, 0.6057], ["O", 0.6425, 0.8239, 0.6056], ["O", 0.192, 0.9465, 0.7871], ["O", 0.2013, 0.2272, 0.9053], ["O", 0.8387, 0.7267, 0.8645], ["O", 0.0035, 0.7624, 0.7527], ["O", 0.8392, 0.3996, 0.724], ["O", 0.8624, 0.6847, 0.6078], ["O", 0.5897, 0.1381, 0.9169], ["Ge", 0.7367, 0.9463, 0.9022], ["Ge", 0.036, 0.1917, 0.8989], ["Ge", 0.9953, 0.3318, 0.9509], ["O", 0.6694, 0.3664, 0.8792], ["O", 0.2592, 0.0549, 0.7343], ["O", 0.4013, 0.1013, 0.8762], ["Ba", 0.875, 0.4365, 0.6654], ["Ge", 0.063, 0.4917, 0.8853], ["O", 0.4718, 0.3141, 0.9173], ["Ge", 0.6123, 0.4203, 0.7206], ["O", 0.764, 0.5748, 0.7333], ["Ge", 0.1104, 0.2226, 0.7599], ["O", 0.6282, 0.9171, 0.9305], ["O", 0.1434, 0.7948, 0.9612], ["Ge", 0.788, 0.9276, 0.812], ["Ge", 0.4499, 0.7311, 0.6805], ["Ba", 0.7229, 0.164, 0.7833], ["O", 0.2807, 0.5353, 0.7474], ["Ge", 0.3378, 0.4646, 0.7202], ["O", 0.7249, 0.0542, 0.8777], ["Ge", 0.1093, 0.2604, 0.6811], ["O", 0.1859, 0.2731, 0.7905], ["O", 0.5085, 0.2744, 0.8304], ["O", 0.6542, 0.7715, 0.892], ["O", 0.2021, 0.1615, 0.668], ["O", 0.2012, 0.2831, 0.729], ["O", 0.747, 0.1157, 0.7233], ["Ge", 0.2223, 0.652, 0.7523], ["O", 0.0155, 0.0339, 0.7561], ["O", 0.0049, 0.1813, 0.8641], ["O", 0.0302, 0.2964, 0.6509], ["O", 0.0017, 0.4847, 0.9628], ["Ba", 0.4396, 0.3288, 0.6473], ["O", 0.9913, 0.3137, 0.9143], ["O", 0.5628, 0.2686, 0.7417], ["O", 0.8696, 0.1847, 0.6051], ["O", 0.9633, 0.2541, 0.7567], ["O", 0.2925, 0.7273, 0.6739], ["Ge", 0.2008, 0.7827, 0.6955], ["Ba", 0.7307, 0.8168, 0.7357], ["O", 0.0222, 0.3439, 0.6992], ["Ge", 0.6642, 0.6943, 0.861], ["O", 0.9798, 0.9839, 0.6051], ["O", 0.9688, 0.8675, 0.6533], ["Ge", 0.9277, 0.6468, 0.8515], ["Ge", 0.9998, 0.8475, 0.6189], ["O", 0.3395, 0.8623, 0.9208], ["O", 0.3357, 0.1706, 0.9633], ["O", 0.0672, 0.7678, 0.8311], ["Ge", 0.0318, 0.3279, 0.6165], ["Ge", 0.4311, 0.0962, 0.7362], ["O", 0.0053, 0.4694, 0.6088], ["Ge", 0.4924, 0.6705, 0.6172], ["O", 0.3302, 0.6726, 0.9611], ["Ge", 0.0914, 0.9229, 0.8167], ["O", 0.9327, 0.9025, 0.8091], ["Ge", 0.6843, 0.3469, 0.8445], ["Ba", 0.8041, 0.002, 0.644], ["O", 0.9961, 0.8902, 0.7097], ["Ge", 0.33, 0.9107, 0.7896], ["Ge", 0.5102, 0.9772, 0.9337], ["O", 0.2817, 0.4165, 0.685], ["O", 0.4866, 0.4606, 0.7324], ["Ge", 0.5368, 0.2301, 0.897], ["O", 0.8497, 0.1819, 0.9634], ["O", 0.464, 0.6523, 0.7093], ["O", 0.1502, 0.5827, 0.9175], ["O", 0.506, 0.6719, 0.6526], ["O", 0.8365, 0.8338, 0.9771], ["O", 0.4849, 0.4738, 0.9625], ["O", 0.4776, 0.005, 0.9659], ["Ge", 0.4904, 0.3229, 0.9531], ["O", 0.6678, 0.8015, 0.8341], ["O", 0.2927, 0.7413, 0.7835], ["Ge", 0.3879, 0.1014, 0.8405], ["O", 0.4064, 0.975, 0.8218], ["O", 0.2728, 0.7906, 0.7284], ["O", 0.7144, 0.9207, 0.7809], ["O", 0.2091, 0.926, 0.6797], ["O", 0.4979, 0.2201, 0.5974], ["O", 0.1585, 0.8676, 0.6071], ["Ge", 0.6338, 0.0716, 0.6946], ["Ge", 0.9371, 0.5954, 0.7335], ["O", 0.915, 0.0193, 0.9118], ["O", 0.0411, 0.5512, 0.7549], ["O", 0.708, 0.2078, 0.8359], ["O", 0.1475, 0.332, 0.9615], ["O", 0.206, 0.4873, 0.8731], ["O", 0.0251, 0.6443, 0.7004], ["O", 0.7115, 0.1728, 0.667], ["O", 0.6205, 0.3993, 0.6862], ["O", 0.6006, 0.9002, 0.6856], ["O", 0.4577, 0.021, 0.766], ["Ba", 0.2736, 0.3636, 0.837], ["O", 0.214, 0.068, 0.8367], ["Ge", 0.8452, 0.1829, 0.8545], ["Ge", 0.0787, 0.9867, 0.6795], ["Ge", 0.0822, 0.9351, 0.7415], ["O", 0.4712, 0.0421, 0.7059], ["O", 0.016, 0.6225, 0.8782], ["O", 0.5014, 0.523, 0.6061], ["Ge", 0.9056, 0.2847, 0.7256], ["Ba", 0.1742, 0.9985, 0.9233], ["O", 0.5191, 0.533, 0.8611], ["Ba", 0.3794, 0.5223, 0.9137], ["O", 0.8042, 0.5078, 0.8306], ["O", 0.6469, 0.3387, 0.9633], ["O", 0.1807, 0.335, 0.6037], ["O", 0.8477, 0.1012, 0.8225]]}, "definitions": "The barrier for holes is the channel's valence edge less the insulator's, and that for electrons is the insulator's conduction edge less the channel's. By our own rule, the glass's valence edge passes over one filled level for every 20 anions, which in oxides usually puts it 0.2 to 0.7 eV under the highest, and with nitrogen can put it further. Its conduction edge passes over up to as many empty levels that are spread over fewer than ten atoms.", "run_times": ["r²SCAN and HSE06 on the channel's crystal (4 atoms): 11 s on 16 vCPUs (Intel Xeon).", "melt, quench and vibrations of the glass with PET-MAD, 6 runs (112 atoms): 1,061 to 2,265 s each on 4 vCPUs (AMD EPYC, Intel Xeon).", "r²SCAN relaxation of the glass in the DFT code, 6 runs (112 atoms): 229 to 1,703 s each on 16 vCPUs (Intel Xeon).", "levels of the glass in the DFT code, once with HSE06 and twice with dielectric-dependent PBE0, 6 runs (112 atoms): 592 to 1,079 s each on 16 vCPUs (Intel Xeon).", "melt and quench of the insulator on the channel with PET-MAD, 10 runs (289 atoms): 813 to 1,792 s each on 16 vCPUs (AMD EPYC, Intel Xeon).", "r²SCAN relaxation of the stack in the DFT code, 10 runs (379 atoms): 456 to 1,455 s each on 16 vCPUs (Intel Xeon)."]}